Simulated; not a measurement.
{"formula": "AgCuZrSe3", "space_group": "P2_1/m", "property": "orbital make-up of the electronic states", "method": {"name": "r²SCAN, with Löwdin's projections of the states", "program": "our DFT code", "known_error": "In our tests on 61 crystals, our DFT code and VASP agreed within 0.05 eV on a centre and 1 point on a share nine times in ten, but another choice of orbitals often changes a share by 10 to 60% of itself, and typically moves a centre by 0.1 eV, or by 0.3 for an early metal's d and 0.7 for a metal's p."}, "notes": ["Our DFT code projects the states on free atoms' orbitals, made orthogonal by Löwdin's method, and our own script averages over energy, so counts and shares are approximate.", "A shell's centre is the mean energy of the middle 80% of its filled states, over all its element's atoms, and its marks are the means around their 10% and 90% points. Its count includes its share of the bonds, so a formally empty shell has one too.", "Energies are from the valence-band top, and states are counted down to −12 eV, or −17 for Zr 4d and Se 4p. A shell may have gaps between its marks, so its centre is a mean and needn't be a level. Weight in a distant band can pull a mark far out, and the centre too.", "The shares of the highest filled and the lowest empty state are means over any states that are degenerate with them. Those within 0.3 eV can differ, since a flatter band nearby can outweigh that state.", "The rest of the states lies in shells that aren't named, such as most elements' outer s, or in no orbital, as between the atoms. Most metals' empty p shells aren't projected on, so their neighbours' counts and shares take in part of that weight.", "These states are calculated without spin–orbit coupling, which would split Se 4p.", "The remaining notes are on the crystal's structure and ground state.", "r²SCAN puts Cu's and Ag's filled d levels too high, so such a compound's gap is typically 0.6 to 1.1 eV too narrow, and can close."], "structure": {"cell": {"a": 7.7, "b": 3.835, "c": 9.183, "beta": 104.47}, "sites": [["Ag", "2e", 0.1505, 0.25, 0.1634], ["Cu", "2e", 0.4191, 0.25, 0.9057], ["Zr", "2e", 0.8058, 0.25, 0.3268], ["Se", "2e", 0.4192, 0.25, 0.647], ["Se", "2e", 0.751, 0.25, 0.0264], ["Se", "2e", 0.9247, 0.25, 0.6427]], "relaxed_in": "r²SCAN", "starting_structure": "a calculated one from the Open Quantum Materials Database"}, "values": {"filled_shells": {"Ag 4d": {"electrons_per_atom": 9.9, "centre_eV": -4.03, "lower_mark_eV": -5.1, "upper_mark_eV": -2.7}, "Cu 3d": {"electrons_per_atom": 9.7, "centre_eV": -2.72, "lower_mark_eV": -4.1, "upper_mark_eV": -1.4}, "Zr 4d": {"electrons_per_atom": 2.7, "centre_eV": null, "lower_mark_eV": null, "upper_mark_eV": -1.4}, "Se 4p": {"electrons_per_atom": 4.7, "centre_eV": -3.42, "lower_mark_eV": -5.5, "upper_mark_eV": -1.2}}, "shares_within_0.3_eV_of_the_valence_band_top_percent": {"Se 4p": 55, "Cu 3d": 26, "Zr 4d": 10, "Ag 4d": 7, "the rest": 2}, "shares_within_0.3_eV_of_the_conduction_band_bottom_percent": {"Zr 4d": 74, "Se 4p": 16, "Cu 3d": 1, "Ag 4d": 1, "the rest": 8}, "shares_of_the_highest_filled_state_percent": {"Se 4p": 62, "Cu 3d": 20, "Zr 4d": 9, "Ag 4d": 8, "the rest": 1}, "shares_of_the_lowest_empty_state_percent": {"Zr 4d": 73, "Se 4p": 16, "Cu 3d": 1, "Ag 4d": 1, "the rest": 8}}, "ground_state": {"method": "r²SCAN", "program": "our DFT code", "energy_above_hull_meV_per_atom": 24, "magnetic_order": "none"}, "notes_on_the_results": {"notes": ["Part of Zr 4d lies far down, among the s bands, which pull its lower mark down to −9.4 eV, and can pull its centre too, which comes out at −3.49 eV, so neither is given as a value."]}, "run_times": {"this_property": ["Our DFT code, r²SCAN single point with density of states (12 atoms, 128 k-points, 840-point k-mesh for the density of states): 45 s on 16 vCPUs (AMD EPYC)."]}}